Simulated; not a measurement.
{"film": "amorphous Hf₂Si₂O₅N₂", "guest": "Ir", "charge": "+1", "method": "Plane-wave PAW DFT in our DFT code, at Γ, in fixed periodic cells with one added atom of the guest. Many starts were proposed by a learned potential, and r²SCAN found every structure here, with a cutoff of 330 eV, coarse grids and a held total spin. Energies are single points at those structures, with a free spin and the program's search for lower electronic states, in r²SCAN, r²SCAN+rVV10 and PBEsol at 570 eV, and in HSE06 and DD-PBE0 at 510 eV. (The cutoffs are smooth, and the program's warnings quote their upper ends, 10% higher.) Another method may prefer another site, spin or path than r²SCAN's. DD-PBE0 is PBE0 with 1/ε∞ of exact exchange, here 0.27. A full shell with a wide gap was tested for a magnetic state only in r²SCAN. There is no spin–orbit coupling, and no thermal or zero-point term. A cell's highest filled and lowest empty Kohn–Sham levels are given where they lie at the guest, shifted for its images, which can put them outside the gap.", "cells": "The film is modelled by 6 periodic cells, with no surface, which were chosen from 12 for a low energy, a wide gap and few dangling bonds. First the learned potential PET-MAD-S 1.6 quenched them from the melt at a median rate of about 70 K/ps, with springs to keep hot anions from pairing. r²SCAN, in an earlier build of our DFT code, then aged each by keeping whichever of over 100 local disturbances lowered it, and r²SCAN+rVV10 relaxed it to zero stress. This record uses 2 of them.", "check_against_measurements": "This film and charge haven't been checked. In the method's main check, which it missed, singly charged ions' barriers in SiO₂ and As₂Se₃ were about a quarter too low. Six looser comparisons were from 56% too low to 31% too high, and four disputed or doubtful measurements were missed by factors of 2 to 9.", "known_errors": "Cells' barriers scatter by a median 21% of their mean. A missed chain leaves a barrier too high, and a missed site too low. Searched twice as hard from another seed, 11 barriers under 2.8 eV moved by a mean of 7% (37% at worst). Higher ones are usually too high: 11 moved by a mean of 12% (39% at worst), mostly downwards. The RPA, at r²SCAN's structures, differed from 113 full shells' barriers by a mean of 4%, and VASP's r²SCAN from 14 barriers by 1%. In cells four times as large, 9 barriers at charge +1 moved by a mean of 1.4%, and 3 other saddles weren't found again. Real films have rarer and deeper traps, and other defects, than a few small cells do.", "film_alone": {"atoms_in_a_cell": {"Hf": 20, "N": 20, "O": 50, "Si": 20}, "density_g_per_cm3": 6.31, "r²SCAN_permittivity_at_Γ_as_a_median_of_three_cells": {"static": 11.9, "optical": 3.76}, "gap_at_Γ_eV": {"r²SCAN": 3.48, "r²SCAN+rVV10": 3.44, "PBEsol": 3.03, "HSE06": 4.38, "DD-PBE0": 5.3}}, "definitions": "A cell's barrier is the highest top on the lowest chain of hops found that takes the guest from its lowest site to a site at least 10 Å away, and counts from the lowest site. The search, in r²SCAN, pulled the guest from the low sites in many directions, ran elastic bands between some of them, converged the saddles that mattered, and relaxed to both sides of each. The other methods were run only at the first site and r²SCAN's one or two highest tops, so they can miss their own highest. It's that atom's own barrier, with no field and no other defect. The charge is the whole cell's, and the barrier has no correction for its images. The film's strain energy is that of its atoms as they stand, with the guest taken away, over the untouched film. Its lasting change compares the last site with the first, each emptied and relaxed. Two of the film's atoms count as bonded up to 0.33 Å over their covalent radii's sum, unless both are Si, Ge, B or P and they share two or more N, O or C neighbours. A bond is listed as broken or made only if their distance also changes by over 0.5 Å, and a metal's contacts with metals, Si or Ge aren't listed.", "this_charge's_mean_energy_over_the_stablest_at_mid-gap_eV": {"r²SCAN": 0.17, "HSE06": 0.0}, "mean_barrier_eV": {"r²SCAN": 3.19, "r²SCAN+rVV10": 3.17, "PBEsol": 3.34, "HSE06": 3.31, "DD-PBE0": 3.3}, "methods_spread_percent_of_r²SCAN's": 5, "methods_agree_on_the_cells'_order": true, "rates": {"about": "log₁₀ of the rate a second of such a move, from each method's mean barrier, with an assumed prefactor of 10¹³ a second, no field, and the film and the charge unchanged. An error of 0.2 eV is 1.5 powers of ten at 400 °C.", "100 °C": {"r²SCAN": -30.1, "r²SCAN+rVV10": -29.8, "PBEsol": -32.1, "HSE06": -31.7, "DD-PBE0": -31.6, "r²SCAN's_slowest_and_fastest_cells": [-33.7, -26.6]}, "400 °C": {"r²SCAN": -10.9, "r²SCAN+rVV10": -10.7, "PBEsol": -12.0, "HSE06": -11.8, "DD-PBE0": -11.7, "r²SCAN's_slowest_and_fastest_cells": [-12.9, -8.9]}}, "by_cell": {"cell 1": {"search": "11 paths that a learned potential proposed, 239 pulls and 13 bands met 187 sites and 48 converged saddles, in 10,221 force calls, of which the last 4,868 gained little or nothing.", "barrier_eV": {"r²SCAN": 3.46, "r²SCAN+rVV10": 3.45, "PBEsol": 3.62, "HSE06": 3.54, "DD-PBE0": 3.55, "r²SCAN in VASP 6.6.1": 3.47}, "r²SCAN": {"lowest_site": {"film's_bonds_changed": {"broken": {"Hf–N": 1, "Hf–O": 1}, "made": {"Hf–N": 1, "Hf–O": 1}}, "neighbours_Å": "O 2.03, N 2.07, O 2.10, O 2.14, Hf 2.58", "guest's_Bader_charge_e": 0.48, "cell's_moment_μB": 0, "highest_filled_level": {"over_the_film's_valence_edge_eV": 0.67, "share_on_the_guest": 0.64}, "film's_strain_energy_eV": 1.95, "atoms_within_3.6_Å_of_the_guest_xyz": "O -1.88 -0.42 0.65; N -0.68 -0.46 -1.90; O 1.70 1.15 -0.43; O 0.76 0.62 1.90; Hf 0.26 2.54 0.38; Hf 2.66 -0.16 0.96; Si -2.69 1.01 0.88; O 0.65 -2.99 0.07; O -1.66 2.18 1.49; Hf -0.26 -2.62 -1.68; O -0.72 2.76 -1.28; O -2.04 -2.42 -0.79; Si 0.26 -0.08 3.33; Hf -2.93 -0.65 -1.48; O 3.05 -1.30 -0.57; Si 0.22 -0.36 -3.41; N 2.23 -2.02 1.86"}, "highest_top": {"distance_from_the_lowest_site_Å": 3.4, "film's_bonds_changed_since_then": {"broken": {"Hf–O": 4, "Hf–N": 4}, "made": {"Hf–N": 3, "Hf–O": 3}}, "neighbours_Å": "O 1.93, O 2.02, O 2.06", "guest's_Bader_charge_e": 0.43, "cell's_moment_μB": 0.0, "guest's_Hirshfeld_moment_μB": 0.02, "highest_filled_level": {"over_the_film's_valence_edge_eV": 0.81, "share_on_the_guest": 0.52}, "lowest_empty_level": {"over_the_film's_valence_edge_eV": 2.1, "share_on_the_guest": 0.51}, "film's_strain_energy_eV": 3.08, "atoms_within_3.6_Å_of_the_guest_xyz": "O 1.47 1.14 0.53; O -1.84 -0.53 0.64; O -0.59 -1.21 -1.56; Hf -2.47 0.06 -1.19; Hf 2.65 -0.58 0.91; N -0.04 0.78 2.77; O -1.02 0.99 -2.62; N 2.71 -0.78 -1.23; Hf 0.50 2.52 1.76; Hf -1.59 -0.68 2.63; Hf 0.21 -0.42 -3.24; N 2.01 -2.71 0.41; O -0.61 -2.38 2.43; O -0.41 3.54 0.15"}, "hops": [{"top_eV": 3.16, "neighbours_at_the_top_Å": "O 1.98, N 2.02, N 2.34, O 2.42, O 2.67, Hf 2.68, Hf 2.71, Hf 2.77", "next_site_eV": 1.49, "neighbours_there_Å": "O 2.00, O 2.04, N 2.06, O 2.29", "guest_moves_Å": 3.2, "film's_largest_move_Å": 2.0, "lesser_sites_passed": 5}, {"top_eV": 3.46, "neighbours_at_the_top_Å": "O 1.93, O 2.02, O 2.06", "next_site_eV": 1.72, "neighbours_there_Å": "O 1.98, O 2.07, N 2.12, O 2.14", "guest_moves_Å": 1.3, "film's_largest_move_Å": 0.9}, {"top_eV": 3.06, "neighbours_at_the_top_Å": "O 1.97, O 2.06, N 2.08, Hf 2.47, O 2.53, O 2.54", "next_site_eV": 1.9, "neighbours_there_Å": "O 2.05, O 2.06, N 2.08, N 2.09, Hf 2.42, O 2.50", "guest_moves_Å": 1.6, "film's_largest_move_Å": 2.3, "lesser_sites_passed": 2}, {"top_eV": 3.04, "neighbours_at_the_top_Å": "O 1.96, O 2.06, N 2.29, Si 2.31", "next_site_eV": 1.09, "neighbours_there_Å": "O 1.97, O 2.03, O 2.05, O 2.09, Hf 2.54", "guest_moves_Å": 2.9, "film's_largest_move_Å": 1.2, "lesser_sites_passed": 3}, {"top_eV": 2.66, "neighbours_at_the_top_Å": "O 2.04, O 2.05, O 2.45, N 2.46, O 2.57, Hf 2.66", "next_site_eV": 0.99, "neighbours_there_Å": "O 2.07, O 2.10, N 2.20, N 2.21", "guest_moves_Å": 1.6, "film's_largest_move_Å": 0.5, "lesser_sites_passed": 1}, {"top_eV": 3.33, "neighbours_at_the_top_Å": "O 1.98, O 1.99, Hf 2.52", "next_site_eV": 0.28, "neighbours_there_Å": "N 2.06, N 2.12, O 2.25, N 2.27, Hf 2.67, Hf 2.69", "guest_moves_Å": 7.1, "film's_largest_move_Å": 1.1, "lesser_sites_passed": 5}], "film's_bonds_changed_at_the_end": {"broken": {"Hf–O": 5, "Hf–N": 1}, "made": {"Hf–O": 4, "Hf–N": 2}}, "lasting_change_in_the_film_eV": -0.45}}, "cell 2": {"search": "9 paths that a learned potential proposed, 224 pulls and 14 bands met 169 sites and 39 converged saddles, in 11,617 force calls, of which the last 4,982 gained little or nothing.", "barrier_eV": {"r²SCAN": 2.93, "r²SCAN+rVV10": 2.89, "PBEsol": 3.06, "HSE06": 3.08, "DD-PBE0": 3.06}, "r²SCAN": {"lowest_site": {"film's_bonds_changed": {"broken": {"Hf–N": 2, "Hf–O": 2}, "made": {"Hf–O": 3, "Hf–N": 1}}, "neighbours_Å": "N 2.08, O 2.12, N 2.14, O 2.18, O 2.60, Hf 2.67", "guest's_Bader_charge_e": 0.38, "cell's_moment_μB": 0, "highest_filled_level": {"over_the_film's_valence_edge_eV": 0.5, "share_on_the_guest": 0.52}, "film's_strain_energy_eV": 2.3, "atoms_within_3.6_Å_of_the_guest_xyz": "N 1.63 -0.29 -1.25; O -1.89 -0.01 0.96; N 0.35 2.11 0.04; O -0.49 -2.10 0.36; O -1.37 -0.37 -2.18; Hf -0.50 -0.59 2.56; Hf 1.85 1.62 -1.47; Si 0.64 2.26 1.76; Hf -2.19 1.92 0.58; Hf -1.57 -2.27 -1.50; N -0.93 1.97 2.39; O 1.89 1.49 2.51; Si 0.21 -3.30 1.26; O 0.21 -2.92 -2.06; O 0.37 2.42 -2.62"}, "highest_top": {"distance_from_the_lowest_site_Å": 5.1, "film's_bonds_changed_since_then": {"broken": {"Hf–O": 3, "Hf–N": 1}, "made": {"Hf–N": 2, "Hf–O": 4}}, "neighbours_Å": "N 2.02, O 2.17, O 2.29, Hf 2.72", "guest's_Bader_charge_e": 0.43, "cell's_moment_μB": 0.0, "guest's_Hirshfeld_moment_μB": 0.01, "highest_filled_level": {"over_the_film's_valence_edge_eV": -0.01, "share_on_the_guest": 0.52}, "lowest_empty_level": {"over_the_film's_valence_edge_eV": 1.04, "share_on_the_guest": 0.64}, "film's_strain_energy_eV": 1.96, "atoms_within_3.6_Å_of_the_guest_xyz": "N -0.93 -0.98 1.50; O 1.52 -0.12 -1.54; O -2.23 0.46 -0.24; Hf 0.00 -1.37 -2.35; Si -2.37 -0.07 1.37; O 2.52 0.19 1.16; Hf -0.04 -2.72 0.83; O 1.98 -2.22 0.66; O -0.68 2.92 0.60; O -0.91 0.57 -2.86; Si 2.23 1.30 -2.03; N -0.44 -3.04 -1.18; O 1.05 2.33 -2.33; Hf 3.31 -1.12 -0.52; O 1.90 2.72 1.25; O -2.18 0.85 2.69"}, "hops": [{"top_eV": 2.02, "top_is": "the highest point of a pull or a band, as no saddle converged", "neighbours_at_the_top_Å": "N 1.79, O 2.04", "next_site_eV": 0.75, "neighbours_there_Å": "N 1.98, N 2.00, N 2.50, Hf 2.57", "guest_moves_Å": 2.0, "film's_largest_move_Å": 0.8, "lesser_sites_passed": 1}, {"top_eV": 2.73, "neighbours_at_the_top_Å": "O 2.08, N 2.14, O 2.15, O 2.50, N 2.72", "next_site_eV": 1.46, "neighbours_there_Å": "O 2.05, O 2.09, O 2.09, N 2.19, Hf 2.68", "guest_moves_Å": 3.2, "film's_largest_move_Å": 1.1, "lesser_sites_passed": 3}, {"top_eV": 2.93, "neighbours_at_the_top_Å": "N 2.02, O 2.17, O 2.29, Hf 2.72", "next_site_eV": 0.84, "neighbours_there_Å": "O 2.08, O 2.15, O 2.18, N 2.19", "guest_moves_Å": 2.6, "film's_largest_move_Å": 1.5, "lesser_sites_passed": 5}, {"top_eV": 2.89, "neighbours_at_the_top_Å": "O 2.10, O 2.20, O 2.27, O 2.46, N 2.47, Hf 2.83, Hf 2.84", "next_site_eV": 1.16, "neighbours_there_Å": "O 2.05, O 2.07, O 2.11, O 2.13", "guest_moves_Å": 1.8, "film's_largest_move_Å": 0.5}, {"top_eV": 2.77, "neighbours_at_the_top_Å": "O 2.06, O 2.18, O 2.24, N 2.36, Hf 2.67", "next_site_eV": 1.02, "neighbours_there_Å": "O 2.04, O 2.10, N 2.10, O 2.13, Hf 2.69", "guest_moves_Å": 1.4, "film's_largest_move_Å": 0.9}, {"top_eV": 2.78, "neighbours_at_the_top_Å": "O 1.99, O 2.04, O 2.38, O 2.52, N 2.55, Si 2.57, Hf 2.58", "next_site_eV": 2.6, "neighbours_there_Å": "N 2.05, O 2.07, O 2.09, O 2.19, Si 2.33", "guest_moves_Å": 2.0, "film's_largest_move_Å": 0.7, "lesser_sites_passed": 1}], "film's_bonds_changed_at_the_end": {"broken": {"Hf–O": 3, "Hf–N": 1}, "made": {"Hf–N": 2, "Hf–O": 2}}, "lasting_change_in_the_film_eV": -0.62}}}, "doubts": ["Some of these results are doubtful; see the notes after them."], "notes_on_the_results": {"doubts": ["In cell 1 the guest leaves the film damaged, so a lower way probably exists, which may be a collective one."]}, "run_times": ["further relaxations at one charge, in r²SCAN at the searches' cutoff, in our DFT code, 2 runs (111 atoms): 102 to 115 s each on one H100.", "a stretch of the search for hops, in r²SCAN at the searches' cutoff, in our DFT code, 4 runs (111 atoms): 560 to 876 s each on one H100.", "searches for saddles and their ends with a learned potential, and not DFT, 4 runs (111 atoms): 473 to 654 s each on one shared H100.", "saddles from proposed paths, in r²SCAN at the searches' cutoff, in our DFT code, 2 runs (111 atoms): 311 to 324 s each on one H100.", "bands that could complete a lower chain, in r²SCAN at the searches' cutoff, in our DFT code (111 atoms): 55 s on one H100.", "single points in r²SCAN, with the search for lower states, in our DFT code, 8 runs (110 to 111 atoms): 157 to 2,536 s each on 8 vCPUs (AMD EPYC 9755, Intel Xeon Platinum 8375C).", "single points in r²SCAN, then r²SCAN+rVV10, then PBEsol, with the search for lower states, in our DFT code, 6 runs (111 atoms): 211 to 1,425 s each on 8 vCPUs (AMD EPYC 9755).", "single points in HSE06, then DD-PBE0, with the search for lower states, in our DFT code, 6 runs (111 atoms): 50 to 117 s each on one H100.", "relaxations of the film with the guest taken out, in r²SCAN at the searches' cutoff, in our DFT code, 2 runs (110 atoms): 302 to 357 s each on 4 vCPUs (AMD EPYC 9755)."]}